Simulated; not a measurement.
{"formula": "Na2NpSe3", "space_group": "C2/m", "property": "electric field gradients and quadrupole couplings", "method": {"name": "r²SCAN+rVV10", "program": "dft", "known_error": "In our tests on 74 crystals, none a known magnet or with a U, 83 quadrupole couplings lay typically 10% from the measured ones, but small ones can be far off, and in four salts with nearly degenerate d orbitals Fe's Mössbauer splittings were mostly 1.6 to 3 times too large."}, "notes": ["The gradients are for atoms at rest. Vzz is the tensor's principal value of largest size. A coupling is the size of eQVzz/h, for the isotope's tabulated quadrupole moment Q (Stone, IAEA, INDC(NDS)-0833, 2021). A site's number counts its element's sites in the structure's order.", "Spin–orbit coupling is left out, which can move the gradients at and beside Np. In our tests it moved some heavy elements' by next to nothing, and Bi's in Bi₂Se₃ by over half.", "The remaining notes are on the crystal's structure and ground state.", "A partly filled 5f shell has several states in r²SCAN, and a calculation can end in one that is up to 0.1 eV per atom above the lowest, with another gap and another ranking of the magnetic orders.", "The ground state's moments on neptunium are the spins alone, without the orbital moments that spin–orbit coupling brings. The real moments on neptunium, and their order, may be quite different, or they may vanish.", "r²SCAN puts the filled 5f levels of neptunium too high and the empty ones too low, so the real gap may be much wider than r²SCAN's.", "With spin–orbit coupling a gap in r²SCAN+rVV10 is usually too narrow, so it needn't be nearer the real one than the gap without.", "r²SCAN+rVV10 can choose the wrong magnetic order, or give one to a crystal that really has none."], "caution": "The crystal's structure or ground state is in some doubt; see the notes after the results.", "values": {"sites": {"Na1": {"Vzz_1e21_V_per_m2": -0.7, "asymmetry": 0.16, "Vzz_axis": "towards a neighbouring Se", "isotope": "23Na", "quadrupole_coupling_size_MHz": 1.76, "highest_NQR_line_MHz": 0.884}, "Na2": {"Vzz_1e21_V_per_m2": 0.24, "asymmetry": 0.07, "Vzz_axis": "at 57° to its shortest bond (to Se)", "isotope": "23Na", "quadrupole_coupling_size_MHz": 0.601, "highest_NQR_line_MHz": 0.301}, "Na3": {"Vzz_1e21_V_per_m2": 0.37, "asymmetry": 0.54, "Vzz_axis": "towards a neighbouring Se", "isotope": "23Na", "quadrupole_coupling_size_MHz": 0.919, "highest_NQR_line_MHz": 0.481}, "Np": {"Vzz_1e21_V_per_m2": null}, "Se1": {"Vzz_1e21_V_per_m2": -1.82, "asymmetry": 0.3}, "Se2": {"Vzz_1e21_V_per_m2": -1.53, "asymmetry": 0.43}}}, "structure": {"cell": {"a": 7.228, "b": 12.516, "c": 7.22, "beta": 109.56}, "sites": [["Na", "2a", 0, 0, 0], ["Na", "2d", 0, 0.5, 0.5], ["Na", "4g", 0, 0.3399, 0], ["Np", "4h", 0, 0.1673, 0.5], ["Se", "4i", 0.2264, 0, 0.7341], ["Se", "8j", 0.2452, 0.1763, 0.2664]], "relaxed_in": "r²SCAN+rVV10", "starting_structure": "a calculated one, made by putting other elements into a structure from the Materials Project or the Crystallography Open Database and relaxing it with the learned potential PET-OMat"}, "ground_state": {"method": "r²SCAN+rVV10", "program": "dft", "energy_above_hull_meV_per_atom": 0, "magnetic_order": "antiferromagnetic"}, "notes_on_the_results": {"notes": ["In 10²¹ V/m², Vzz comes out as +4.61 (asymmetry 0.38) at Np. That isn't given as a value, since the f shell may be partly filled, and this calculation can't be relied on for which of its orbitals are filled.", "The gradients are those of the magnetic state, whose order, uneven filling of the orbitals or slight distortion can give a site a gradient or an asymmetry that the structure's symmetry forbids. Where it makes a site's atoms differ, the largest is given. Vzz runs from −1.53 to −1.48 at Se2. An NQR line leaves out the hyperfine field of that order, which would split it.", "The remaining notes are on the crystal's structure and ground state.", "The ground state's band edges weren't searched for again with spin–orbit coupling, so its gap with that may be too wide."]}, "run_times": {"this_property": ["r²SCAN+rVV10 single point with electric field gradients (24 atoms, 75 k-points, spin-polarised): 16 min on 16 vCPUs (Intel Xeon)."]}}